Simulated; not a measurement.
{"formula": "SrV2F12", "space_group": "P-4m2", "property": "relaxed structure and formation energy", "method": {"name": "r²SCAN+rVV10", "program": "dft", "known_error": "On layered crystals in our tests, it missed measured formation enthalpies by 0.08 eV per atom and volumes by 1.9% on average; but in 131 F-rich crystals, r²SCAN+rVV10, mostly without a U, made every volume smaller than the measured one, by 6% on average. Its competing phases and elements may have used any of our builds. Put on one zero, their energies agreed within 0.13 meV per atom in nine of ten, but about one magnetic run in fifty ended in another state."}, "notes": ["The hull is built from a list of measured and predicted phases of these elements, in the same method. Most of those were relaxed by a learned potential and then loosely by DFT, which in a few left the potential's cell as it was.", "In our tests the cohesive energies of 22 transition metals missed by 0.4 eV per atom on average, and a compound carries its elements' errors in proportion.", "A label such as F1 counts that element's sites, in the structure's order.", "The gap of a halide in r²SCAN+rVV10 is typically 25 to 35% too narrow, by our tests."], "caution": "Some of these results are doubtful; see the notes after them.", "structure": {"cell": {"a": 5.224, "c": 8.033}, "sites": [["Sr", "1a", 0, 0, 0], ["V", "2g", 0, 0.5, 0.2717], ["F", "2g", 0, 0.5, 0.033], ["F", "2g", 0, 0.5, 0.4843], ["F", "8l", 0.2343, 0.2582, 0.2469]], "relaxed_in": "r²SCAN+rVV10", "before_relaxation": {"source": "a calculated one, made by putting other elements into a structure from the Materials Project or the Crystallography Open Database and relaxing it with the learned potential PET-OMat", "space_group": "P-4m2", "cell": {"a": 5.595, "c": 7.991}, "sites": [["Sr", "1a", 0, 0, 0], ["V", "2g", 0, 0.5, 0.2604], ["F", "2g", 0, 0.5, 0.0223], ["F", "2g", 0, 0.5, 0.4796], ["F", "8l", 0.223, 0.2659, 0.2395]]}}, "values": {"formation_energy_eV_per_atom": -3.214, "energy_above_hull_meV_per_atom": 55, "cohesive_energy_eV_per_atom": 4.71, "band_gap_eV": 3.31, "gap_is_direct": false, "least_direct_gap_eV": 3.37, "density_g_per_cm3": 3.16, "volume_Å3_per_atom": 14.62, "magnetic_order": "none", "dimensions_of_bonding": 2, "is_polar": false, "nearest_neighbours_Å": {"V–F": 1.71, "Sr–F": 2.63}, "neighbours": {"Sr": "12 F (4 at 2.63 and 8 at 2.69 Å) [SrF₁₂ cuboctahedron]", "V": "6 F (1 at 1.71, 4 at 1.77 and 1 at 1.92 Å) [VF₆ octahedron, uneven bonds, angles 84 to 96°]", "F1": "1 V at 1.92 Å and 2 Sr at 2.63 Å", "F2": "1 V at 1.71 Å", "F3": "1 V at 1.77 Å and 1 Sr at 2.69 Å"}, "shortest_distances_of_other_pairs_Å": {"Sr–V": 3.4}, "lowest_mixture_of_other_formulas": [{"formula": "VF5", "space_group": "Pnma", "share_of_atoms": 0.8, "formation_energy_eV_per_atom": -2.949, "structure_is_from": "the Materials Project"}, {"formula": "SrF2", "space_group": "Fm-3m", "share_of_atoms": 0.2, "formation_energy_eV_per_atom": -4.284, "structure_is_from": "the Materials Project"}], "energy_above_that_mixture_meV_per_atom": 2}, "notes_on_the_results": {"notes": ["A learned potential took the relaxation's first steps, and DFT finished it. Its relaxation looked for no distortion of lower symmetry, except any that an order of spins or orbitals brings. A separate calculation of its harmonic phonons, in the same method, gave an imaginary mode. That may mean that the crystal would distort at 0 K. These values are for the structure as given.", "Through its 12 F, Sr shares faces with 4 V, and corners with 4 Sr. Through its 6 F, V shares faces with 2 Sr.", "The strongest bonds, judged by their lengths, form layers, and the shortest contact between those is F–F at 2.90 Å.", "The formation energy is relative to fcc Sr (ferromagnetic in r²SCAN+rVV10, unlike the real metal; the moments lower that metal by about 8 meV per Sr atom), bcc V and F₂ molecules.", "The crystal lies 55 meV per atom above another structure of this formula, one built by analogy with a form of MgCr₂F₁₂, in space group P-1. That structure has a formation energy of −3.269 eV per atom and 12.3 Å³ per atom, and is listed with 15 atoms in its primitive cell. On its own mesh of k-points, that structure's gap is 3.4 eV in r²SCAN+rVV10.", "No moments survive from a start with parallel spins.", "The band gap is indirect, from M to Z. The least direct gap lies at Γ."]}, "run_times": {"relaxation_and_ground_state": ["r²SCAN+rVV10 single point (15 atoms, 36 k-points, spin-polarised): 13 s on 4 vCPUs (AMD EPYC).", "r²SCAN+rVV10 relaxation (15 atoms, 36 k-points, 10 steps): 19 s on 4 vCPUs (AMD EPYC).", "r²SCAN+rVV10 relaxation (15 atoms, 245 k-points, 2 steps): 10 s on 16 vCPUs (AMD EPYC).", "r²SCAN+rVV10 single point with band energies, 2 runs (15 atoms, 36 k-points): 10 s (bands at 9 k-points) and 16 s (bands at 41 k-points) on 4 vCPUs (AMD EPYC).", "Together these used 6.5 vCPU-minutes."]}}